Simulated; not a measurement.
{"formula": "Ra2La2Fe4O11", "space_group": "Cmmm", "property": "effective masses", "method": {"name": "r²SCAN+U without spin–orbit coupling or phonons, as the bare bands' conductivity masses, averaged over each edge's carriers at 300 K", "program": "The DFT code and BoltzTraP2 26.3.1", "known_error": "We have no test on magnets, whose masses depend strongly on the functional and the U."}, "notes": ["A carrier's mass is the harmonic mean over directions.", "The distance to the next band is the least at one k-point, among the states within 0.1 eV of the edge.", "The moments are held in their order, which a real crystal may have lost at 300 K. Another order, even of nearly the same energy, can halve or double a heavy mass.", "These masses can depend strongly on the U, and with the same U two codes differed by a quarter in one of our tests. Real carriers in such a crystal may hop as small polarons, which are left out.", "The remaining notes are on the crystal's structure and ground state.", "Nearly all the compounds of Ra from which the hull is built are copies of like elements' compounds, so a missing competing phase is likelier than usual.", "In our tests on oxides, the gap in r²SCAN with a U missed measured ones by 0.5 eV on average, and was about as often too wide as too narrow.", "r²SCAN+U can choose the wrong magnetic order, or give one to a crystal that really has none."], "structure": {"cell": {"a": 8.082, "b": 15.778, "c": 3.968}, "sites": [["Ra", "4e", 0.25, 0.25, 0], ["La", "4g", 0.2664, 0, 0], ["Fe", "4j", 0, 0.1271, 0.5], ["Fe", "4j", 0, 0.3777, 0.5], ["O", "2c", 0.5, 0, 0.5], ["O", "4i", 0, 0.0952, 0], ["O", "4i", 0, 0.3828, 0], ["O", "4j", 0, 0.2484, 0.5], ["O", "8q", 0.2395, 0.1057, 0.5]], "relaxed_in": "r²SCAN+U (U = 2.5 eV on Fe)", "starting_structure": "a guess, made by putting other elements into another crystal's structure, with its cell estimated from like compounds, by learned potentials and a fit to DFT's volumes"}, "values": {"electron_mass_mₑ": 2.1, "electron_masses_by_direction_mₑ": {"along b": 1.7, "along a": 2.4, "along c": 2.4}, "electron_density_of_states_mass_mₑ": 2.0, "effective_density_of_conduction_states_at_300_K_per_cm3": 6.8e+19, "distance_to_the_next_conduction_band_of_its_spin_eV": 0.19, "hole_mass_mₑ": 2.3, "hole_masses_by_direction_mₑ": {"along c": 1.4, "along a": 1.6, "along b": 43}, "hole_density_of_states_mass_mₑ": 5.6, "effective_density_of_valence_states_at_300_K_per_cm3": 3.3e+20, "distance_to_the_next_valence_band_of_its_spin_eV": 0.0}, "ground_state": {"method": "r²SCAN+U", "program": "dft", "energy_above_hull_meV_per_atom": 0, "magnetic_order": "antiferromagnetic"}, "notes_on_the_results": {"notes": ["The magnetic cell is twice as large as the crystal's primitive cell. That folds the bands, so the next band can be the same one, brought from another wavevector."]}, "run_times": {"this_property": ["r²SCAN+U single point with band energies, 9 runs (38 atoms, 75 k-points, spin-polarised): from 53 s (bands at 5 k-points) to 7.0 min (bands at 246 k-points) on 16 vCPUs, summing to 35 min.", "BoltzTraP2, band interpolation and Boltzmann transport (38 atoms, 26 bands, 439 irreducible k-points): 21 s on 4 vCPUs (Intel Xeon).", "Together these used 9.4 vCPU-hours."]}}